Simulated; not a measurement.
{"formula": "Ni2PtSi", "space_group": "Fmmm", "property": "optical response and colour of a metal", "method": {"name": "r²SCAN", "program": "dft", "known_error": "In our tests on 21 metals, its reflectance near 633 nm missed the measured one by 4 percentage points in the median, but by 19 to 28 in copper, TiN and AuAl₂, and in an earlier test by 38 in VN."}, "notes": ["The spectrum is that of independent particles, without local fields or spin–orbit coupling. The free electrons' damping isn't calculated, but taken as 0.1 eV. The transitions between bands are smeared by 0.1 eV, and their lifetimes, which would smooth peaks and dips, are left out.", "A reflectance is a flat surface's at normal incidence, and the colour is that of its mirror reflection in daylight. They and ε are means over polarisations. The film is free-standing and has that mean ε, and the sunlight is AM1.5G. The sphere is far smaller than the wavelength, and a value for a range is a mean over photon energy.", "The lowest plasmon is taken as the first energy at which ε₁ rises through zero with an ε₂ under 2, or under 5 if that zero is sharp. The strongest peak of energy loss can lie far higher. Over 8 eV ε₁ often grazes zero, so the plasmon can be many eV wide, and another zero could have counted. Its energy hasn't been tested against measurement."], "values": {"unscreened_plasma_energy_of_free_electrons_eV": 1.86, "least_unscreened_plasma_energy_over_polarisations_eV": 1.63, "polarisation_of_plasmon_and_onset": "along c", "lowest_plasmon_eV": 19.39, "interband_onset_eV": null, "reflectance_percent": {"450 nm": 55, "550 nm": 60, "633 nm": 63, "650 nm": 63}, "permittivity_at_633_nm": {"ε1": -4.6, "ε2": 29}, "interband_ε2": {"0.5 eV": 53, "0.75 eV": 41, "1 eV": 47, "1.25 eV": 45, "1.5 eV": 43, "2 eV": 28, "3 eV": 13, "5 eV": 7.4}, "plasmonic_quality_−ε1/ε2_at_633_nm": 0.16, "colour_CIELAB": {"L*": 82, "a*": 0, "b*": 5, "C*": 5}, "sunlight_absorbed_by_an_opaque_piece_percent": 39, "daylight_through_a_10_nm_film_percent": 18, "width_of_hyperbolic_range_eV": 0.0, "absorption_of_a_small_sphere_in_water_um2_per_um3": {"400 to 700 nm": 14, "700 to 1350 nm": 3.0}, "mean_interband_ε2_from_800_to_2500_nm": 45}, "structure": {"cell": {"a": 7.024, "b": 7.336, "c": 7.393}, "sites": [["Ni", "8f", 0.25, 0.25, 0.25], ["Ni", "8i", 0, 0, 0.2127], ["Pt", "8g", 0.2918, 0, 0], ["Si", "8h", 0, 0.2316, 0]], "relaxed_in": "r²SCAN", "starting_structure": "a calculated one from the Alexandria database"}, "ground_state": {"method": "r²SCAN", "program": "dft", "energy_above_hull_meV_per_atom": 51, "magnetic_order": "none"}, "notes_on_the_results": {"notes": ["The free electrons' plasma energy is 1.86 eV (1.9 along a, 1.6 along b and 2.0 along c). The plasmon is given for light polarised along c, where the crystal conducts best. That polarisation's ε₁ first rises through zero at 0.28 eV, but with an ε₂ of 90 that is too damped to count as a plasmon. The lowest zero that is sharp, or has little loss, is the plasmon at 19.39 eV.", "For light polarised along c, the ε₂ of the transitions between bands is already over 1 at 0.3 eV, the lowest energy that is looked at, so no onset is given. A clear window, in which it stays under 1 just above the plasmon, is looked for only where the plasmon lies under 5 eV.", "At 633 nm, depending on the polarisation, it reflects 61% along a, 63% along b and 64% along c, a contrast of 2 points by the unrounded values.", "The absorption of a small sphere of it in water has no strong, clear peak between 0.5 and 5 eV, but rises to 56 μm² per μm³ by 5 eV. The sphere's plasmon needs ε₁ near −3.5 and a small ε₂.", "From 3.81 eV to 5.07 eV, ε₁ is negative for one polarisation and positive for another, and that is the widest of several such stretches. But to count as hyperbolic it has to be larger in size than ε₂ in both, and no such range is 0.05 eV wide. Within that stretch it comes nearest at 4.87 eV, where ε is 0.87 + 7.7i along a, −0.86 + 7.2i along b and 0.00 + 7.6i along c."]}, "run_times": {"this_property": ["r²SCAN single point with independent-particle optics (8 atoms, 576 k-points, 288-point k-mesh for the optics, 121 bands, k·p interpolation between the k-points): 73 s on 4 vCPUs (AMD EPYC)."]}}